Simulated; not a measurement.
{"formula": "FeNiAs", "space_group": "P4/nmm", "property": "magnetic ground state among collinear orders", "method": {"name": "r²SCAN", "program": "dft", "known_error": "On metals of V to Ni other than oxides and halides in our tests, it told rightly whether a magnet has a net moment or is an antiferromagnet in 82 of 96, made strong magnets' net moments 14% too large on average, and gave moments to 13 of 22 that have no magnetic order. Its competing phases and elements may have used any of our builds. Put on one zero, their energies agreed within 0.13 meV per atom in nine of ten, but about one magnetic run in fifty ended in another state."}, "notes": ["The moments are spins alone, and a site's is that within a sphere whose radius is about 0.4 of its atom's shortest bond.", "Moments that are too large can reverse the polarisation's sign, as they do in iron.", "r²SCAN puts the magnetic metals Cr, Fe and Co too low in energy beside many of their compounds, so one that has been made can seem unstable, most of all where that element is among its competing phases.", "In our tests r²SCAN made most magnetic metals' net moments too large, a few by over half. A weak moment can be several times too large, and even a large one may not be real.", "In square sheets of Fe in tetrahedra, r²SCAN gives moments that are too large, and often a gap. Real crystals with such sheets are mostly metals, with smaller moments or, as in FeSe and LiFeAs, no magnetic order."], "caution": "Some of these results are doubtful; see the notes after them.", "values": {"magnetic_order": "ferromagnetic", "kind_of_order_is_decided_in_this_method": true, "net_moment_μB_per_formula_unit": 2.68, "magnetisation_T": 0.81, "site_moments_μB": {"Fe": 2.75, "Ni": 0.09, "As": -0.05}, "spin_polarisation_at_fermi_level_percent": -23, "list_of_orders": [{"order": "parallel spins", "energy_meV_per_magnetic_atom": 0}, {"order": "spins opposed in none of the Fe–Fe pairs at 2.52 Å, none at 3.56 Å and all at 6.09 Å", "energy_meV_per_magnetic_atom": 7.1}, {"order": "spins opposed in 1/4 of the Fe–Fe pairs at 2.52 Å, half at 3.56 Å and none at 6.09 Å", "energy_meV_per_magnetic_atom": 70}, {"order": "spins opposed in half of the Fe–Fe pairs at 2.52 Å, half at 3.56 Å and none at 6.09 Å", "energy_meV_per_magnetic_atom": 122}, {"order": "spins opposed in all of the Fe–Fe pairs at 2.52 Å, none at 3.56 Å and none at 6.09 Å", "energy_meV_per_magnetic_atom": 401}]}, "structure": {"origin_choice": 2, "cell": {"a": 3.564, "c": 6.094}, "sites": [["Fe", "2a", 0.75, 0.25, 0], ["Ni", "2c", 0.25, 0.25, 0.3098], ["As", "2c", 0.25, 0.25, 0.7001]], "relaxed_in": "r²SCAN", "starting_structure": "a calculated one from the Alexandria database"}, "ground_state": {"method": "r²SCAN", "program": "dft", "energy_above_hull_meV_per_atom": 77}, "notes_on_the_results": {"notes": ["By their coarse meshes of k-points, the list's energies can be several meV off.", "The polarisation is averaged over about 0.1 eV, and is negative since it favours the minority spin.", "This is the lowest state found from ten collinear starts. The list's distances and energies, per Fe, are from rougher runs with fewer k-points, on the structure relaxed from parallel spins. With the two compared states relaxed and with the full k-points, the best other state lies 8.3 meV per Fe higher. The list leaves out further states, from +128 up."]}}